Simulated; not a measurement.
{"formula": "TlAgPuBr6", "space_group": "P-31c", "property": "band gap", "method": {"name": "HSE06, without phonons or spin–orbit coupling", "program": "dft", "known_error": "We have no test on such magnets, and in our tests on four magnetic dioxides of actinides HSE06 missed the measured gap by 0.3 eV on average."}, "notes": ["The least direct gap is taken within one spin.", "Spin–orbit coupling, which is left out, may narrow this gap.", "In our tests on 202 insulators with thallium, it took 0.15 eV off the gap in the median, and up to 1.0.", "HSE06's band edges were sought on its k-mesh, at points where the ground state's bands lie at or near their edges, and where its own levels pointed to a narrower gap. So a place that symmetry doesn't fix is usually taken from those bands, and is only rough.", "HSE06 with spin–orbit coupling isn't set up here for magnets.", "Coordinates of k are in the reciprocal axes of the conventional cell.", "The remaining notes are on the crystal's structure and ground state.", "A partly filled 5f shell has several states in r²SCAN, and a calculation can end in one that is up to 0.1 eV per atom above the lowest, with another gap and another ranking of the magnetic orders.", "r²SCAN puts the filled 5f levels of plutonium too high and the empty ones too low, so the real gap may be much wider than r²SCAN's, as it was by 1.5 to 2 eV in our tests of three dioxides.", "The ground state's two gaps alone don't show whether spin–orbit coupling has inverted the bands.", "r²SCAN+rVV10 can choose the wrong magnetic order, or give one to a crystal that really has none."], "caution": "The crystal's structure or ground state is in some doubt; see the notes after the results.", "values": {"band_gap_eV": 1.03, "gap_type": "indirect", "valence_top_at": "near k = (0.34, 0.32, 0.44)", "conduction_bottom_at": "M", "least_direct_gap_eV": 1.06, "least_direct_gap_at": "near k = (0.34, 0.32, 0.44)", "band_gap_with_spin_orbit_eV": null}, "structure": {"cell": {"a": 7.088, "c": 14.348}, "sites": [["Tl", "2b", 0, 0, 0], ["Ag", "2c", "1/3", "2/3", 0.25], ["Pu", "2d", "2/3", "1/3", 0.25], ["Br", "12i", 0.0094, 0.3685, 0.6335]], "relaxed_in": "r²SCAN+rVV10", "starting_structure": "a calculated one from the Alexandria database"}, "ground_state": {"method": "r²SCAN+rVV10", "program": "dft", "energy_above_hull_meV_per_atom": 37, "band_gap_eV": 0.19, "band_gap_with_spin_orbit_eV": 0.37, "magnetic_order": "ferromagnetic", "kind_of_order_is_decided_in_this_method": false}, "notes_on_the_results": {"notes": ["Both edges belong to the majority spin.", "The remaining notes are on the crystal's structure and ground state.", "The ground state's moments on plutonium are the spins alone, without the orbital moments that spin–orbit coupling brings. The real moments on plutonium, and their order, may be quite different, or they may vanish.", "The magnetic order is undecided, since the lowest states are too close to rank with confidence. The spins lie 7.1 Å or more apart and hardly couple, so they would be paramagnetic at all but the lowest temperatures."]}, "run_times": {"this_property": ["HSE06 single point with band energies (18 atoms, 12 k-points, bands at 4 k-points, spin-polarised): 20 min on 16 vCPUs (Intel Xeon).", "HSE06 single point with band energies (18 atoms, 12 k-points, bands at 4 k-points, spin-polarised): 16 min on 32 vCPUs (Intel Xeon).", "PBEsol+U single point, 3 runs (18 atoms, 4 k-points, spin-polarised): 38 to 64 s each on 4 vCPUs (Intel Xeon), summing to 2.5 min.", "PBEsol+U search for the lowest filling of the orbitals (18 atoms, 4 k-points, spin-polarised, light settings): 4.7 min on 4 vCPUs (Intel Xeon).", "Together these used 15 vCPU-hours."]}}